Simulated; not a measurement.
{"formula": "Ni8Ga2B", "space_group": "Immm", "property": "orbital make-up of the electronic states", "method": {"name": "r²SCAN, with Löwdin's projections of the states", "program": "our DFT code", "known_error": "In our tests on 61 crystals, our DFT code and VASP agreed within 0.05 eV on a centre and 1 point on a share nine times in ten, but another choice of orbitals often changes a share by 10 to 60% of itself, and typically moves a centre by 0.1 eV, or by 0.3 for an early metal's d and 0.7 for a metal's p."}, "notes": ["Our DFT code projects the states on free atoms' orbitals, made orthogonal by Löwdin's method, and our own script averages over energy, so counts and shares are approximate.", "A shell's centre is the mean energy of the middle 80% of its filled states, over all its element's atoms, and its marks are the means around their 10% and 90% points. Its count includes its share of the bonds, so a formally empty shell has one too.", "Energies are from the Fermi level, and states are counted down to −12 eV, or −17 for Ga 4s, Ga 4p and B 2p. A shell may have gaps between its marks, so its centre is a mean and needn't be a level. Weight in a distant band can pull a mark far out, and the centre too.", "Densities of states are of both spins, and are converged to about 5%, except beside narrow peaks and in dips. Those at the Fermi level are averaged over about 0.1 eV, so beside a steep edge they take in its tail.", "The rest of the states lies in shells that aren't named, such as most elements' outer s, or in no orbital, as between the atoms. Most metals' empty p shells aren't projected on, so their neighbours' counts and shares take in part of that weight."], "caution": "The crystal's structure or ground state is in some doubt; see the notes after the results.", "values": {"filled_shells": {"Ni 3d": {"electrons_per_atom": 8.8, "centre_eV": -1.97, "lower_mark_eV": -3.9, "upper_mark_eV": -0.6}, "Ga 4s": {"electrons_per_atom": 1.3, "centre_eV": -7.71, "lower_mark_eV": -9.8, "upper_mark_eV": -3.5}, "Ga 4p": {"electrons_per_atom": 2.6, "centre_eV": -4.1, "lower_mark_eV": -7.2, "upper_mark_eV": -1.5}, "B 2p": {"electrons_per_atom": 2.8, "centre_eV": -4.5, "lower_mark_eV": -6.3, "upper_mark_eV": -1.4}}, "states_at_the_fermi_level_per_eV_per_atom": 0.59, "mean_states_per_eV_per_atom_in_ranges_from_the_fermi_level": {"−1.5 to 0 eV": 1.84, "−0.3 to 0 eV": 0.75, "0 to 0.3 eV": 0.64, "0 to 1.5 eV": 0.4}, "shares_at_the_fermi_level_percent": {"Ni 3d": 81, "Ga 4p": 7, "B 2p": 4, "Ga 4s": 1, "the rest": 7}, "states_at_the_fermi_level_per_eV_per_atom_of_its_element": {"Ni 3d": 0.65, "Ga 4s": 0.045, "Ga 4p": 0.22, "B 2p": 0.26}}, "structure": {"cell": {"a": 3.986, "b": 5.035, "c": 11.717}, "sites": [["Ni", "4g", 0, 0.2457, 0], ["Ni", "4i", 0, 0, 0.1833], ["Ni", "8l", 0, 0.248, 0.3736], ["Ga", "4j", 0.5, 0, 0.3138], ["B", "2b", 0, 0.5, 0.5]], "relaxed_in": "r²SCAN", "starting_structure": "a calculated one from the Alexandria database"}, "ground_state": {"method": "r²SCAN", "program": "our DFT code", "energy_above_hull_meV_per_atom": 103, "magnetic_order": "antiferromagnetic"}, "notes_on_the_results": {"notes": ["Within 1.5 eV of the Fermi level the density of states, per eV and atom and averaged over about 0.1 eV, is highest (2.72) at −1.15 eV. It stays above half of that from −2.33 to −0.38 eV, which reaches beyond those 1.5 eV. Within 1.5 eV of the Fermi level it is lowest (0.27) at +1.15 eV.", "The remaining notes are on the crystal's structure and ground state.", "DFT often gives a metal weak moments that the real one lacks, so this one's may not be real."]}, "run_times": {"this_property": ["Our DFT code, r²SCAN single point with density of states (22 atoms, 189 k-points, 1,326-point k-mesh for the density of states, spin-polarised): 2.6 min on 16 vCPUs (Intel Xeon)."]}}